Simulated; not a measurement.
{"formula": "Hf3Au4Sn4", "space_group": "I-42m", "property": "electric field gradients and quadrupole couplings", "method": {"name": "r²SCAN", "program": "dft", "known_error": "These runs use's own PAW data, which differ from the ground state's."}, "notes": ["The gradients are for atoms at rest. Vzz is the tensor's principal value of largest size. A coupling is the size of eQVzz/h, for the isotope's tabulated quadrupole moment Q (Stone, IAEA, INDC(NDS)-0833, 2021). A site's number counts its element's sites in the structure's order.", "Spin–orbit coupling is left out, which can move the gradients at and beside Hf, Au and Sn. In our tests it moved some heavy elements' by next to nothing, and Bi's in Bi₂Se₃ by over half.", "The remaining notes are on the crystal's structure and ground state.", "In an intermetallic compound, boride, carbide or silicide of a transition metal, the gap in r²SCAN can be too wide as well as too narrow."], "structure": {"cell": {"a": 6.422, "c": 12.789}, "sites": [["Hf", "2a", 0, 0, 0], ["Hf", "4d", 0, 0.5, 0.25], ["Au", "8i", 0.2374, 0.2374, 0.1283], ["Sn", "4c", 0, 0.5, 0], ["Sn", "4e", 0, 0, 0.2666]], "relaxed_in": "r²SCAN", "starting_structure": "a calculated one from the Open Quantum Materials Database"}, "values": {"sites": {"Hf1": {"Vzz_1e21_V_per_m2": -1.04, "asymmetry": 0.0, "isotope": "177Hf", "quadrupole_coupling_size_MHz": 85.1, "highest_NQR_line_MHz": 18.2}, "Hf2": {"Vzz_1e21_V_per_m2": -0.79, "asymmetry": 0.0, "isotope": "177Hf", "quadrupole_coupling_size_MHz": 64.6, "highest_NQR_line_MHz": 13.8}, "Au": {"Vzz_1e21_V_per_m2": 5.73, "asymmetry": 0.33, "Vzz_axis": "towards a neighbouring Sn", "isotope": "197Au", "quadrupole_coupling_size_MHz": 75.8, "highest_NQR_line_MHz": 38.6}, "Sn1": {"Vzz_1e21_V_per_m2": 11.3, "asymmetry": 0.01}, "Sn2": {"Vzz_1e21_V_per_m2": -11.7, "asymmetry": 0.59}}}, "ground_state": {"method": "r²SCAN", "program": "dft", "energy_above_hull_meV_per_atom": 0, "magnetic_order": "none"}, "notes_on_the_results": {"notes": ["By Löwdin's projections in the DFT code, Au's d orbitals hold 9.47 electrons, and dxy + dx²−y² − (dxz + dyz)/2 − dz² is −0.10, with z along the axis of Vzz. These counts move charge from anions to cations, so they compare only between sites with like neighbours, and to about 0.03 electron. A positive imbalance makes Vzz more positive, but uneven p orbitals, which aren't counted, often outweigh it.", "The gradient at Au is less sure than the known error says. Those of linear gold(I) were 11 to 38% too small, and those of square-planar gold(III) up to 1.9 mm/s off, most of all where the measured one is near zero."]}, "run_times": {"this_property": ["r²SCAN single point with electric field gradients (11 atoms, 147 k-points): 19 s on 4 vCPUs (Intel Xeon).", "r²SCAN single point (11 atoms, 147 k-points): 28 s on 4 vCPUs (AMD EPYC).", "Together these used 3.1 vCPU-minutes."]}}